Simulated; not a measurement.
{"formula": "K2BaHgAs2", "space_group": "Pmc2_1", "property": "orbital make-up of the electronic states", "method": {"name": "r²SCAN+rVV10, with Löwdin's projections of the states", "program": "our DFT code", "known_error": "In our tests on 61 crystals, our DFT code and VASP agreed within 0.05 eV on a centre and 1 point on a share nine times in ten, but another choice of orbitals often changes a share by 10 to 60% of itself, and typically moves a centre by 0.1 eV, or by 0.3 for an early metal's d and 0.7 for a metal's p."}, "notes": ["Our DFT code projects the states on free atoms' orbitals, made orthogonal by Löwdin's method, and our own script averages over energy, so counts and shares are approximate.", "A shell's centre is the mean energy of the middle 80% of its filled states, over all its element's atoms, and its marks are the means around their 10% and 90% points. Its count includes its share of the bonds, so a formally empty shell has one too.", "Energies are from the Fermi level, and states are counted down to −17 eV. A shell may have gaps between its marks, so its centre is a mean and needn't be a level. Weight in a distant band can pull a mark far out, and the centre too.", "Densities of states are of both spins, and are converged to about 5%, except beside narrow peaks and in dips. Those at the Fermi level are averaged over about 0.1 eV, so beside a steep edge they take in its tail.", "The empty d shell of K isn't projected on, though those of Ca, Sr and Ba are. So the other atoms' figures take in part of that weight, and can read up to about a fifth higher than they would beside one of those three.", "The rest of the states lies in shells that aren't named, such as most elements' outer s, or in no orbital, as between the atoms. Most metals' empty p shells aren't projected on, so their neighbours' counts and shares take in part of that weight.", "The empty d shell of Ba is projected on for the shares, and not for the counts.", "The d shell of Ba is wide enough to take in part of the neighbours' states, so its weight at the Fermi level can be too high.", "These states are calculated without spin–orbit coupling, which would split Ba 5p and Hg 5d."], "caution": "The crystal's structure or ground state is in some doubt; see the notes after the results.", "structure": {"cell": {"a": 4.661, "b": 9.216, "c": 8.658}, "sites": [["K", "2a", 0, 0.1719, 0], ["K", "2b", 0.5, 0.0744, 0.3282], ["Ba", "2a", 0, 0.4564, 0.3786], ["Hg", "2b", 0.5, 0.3163, 0.664], ["As", "2a", 0, 0.1651, 0.6235], ["As", "2b", 0.5, 0.3906, 0.1086]], "relaxed_in": "r²SCAN+rVV10", "starting_structure": "a calculated one from the Alexandria database"}, "values": {"filled_shells": {"K 3p": {"electrons_per_atom": 6.0, "centre_eV": -15.11, "lower_mark_eV": -15.4, "upper_mark_eV": -14.8}, "Ba 5p": {"electrons_per_atom": 6.0, "centre_eV": -13.29, "lower_mark_eV": -13.5, "upper_mark_eV": -12.7}, "Hg 5d": {"electrons_per_atom": 9.9, "centre_eV": -7.27, "lower_mark_eV": -7.7, "upper_mark_eV": -7.0}, "As 4s": {"electrons_per_atom": 1.8, "centre_eV": -9.87, "lower_mark_eV": -10.8, "upper_mark_eV": -7.0}, "As 4p": {"electrons_per_atom": 4.7, "centre_eV": -1.44, "lower_mark_eV": -4.0, "upper_mark_eV": -0.6}}, "states_at_the_fermi_level_per_eV_per_atom": 0.012, "mean_states_per_eV_per_atom_in_ranges_from_the_fermi_level": {"−1.5 to 0 eV": 0.71, "−0.3 to 0 eV": 0.088, "0 to 0.3 eV": 0.005, "0 to 1.5 eV": 0.16}, "shares_at_the_fermi_level_percent": {"As 4p": 87, "Ba 5d": 4, "Hg 5d": 2, "As 4s": 1, "the rest": 7}, "states_at_the_fermi_level_per_eV_per_atom_of_its_element": {"Ba 5d": 0.003, "Hg 5d": 0.001, "As 4s": 0.0, "As 4p": 0.031}}, "ground_state": {"method": "r²SCAN+rVV10", "program": "our DFT code", "energy_above_hull_meV_per_atom": 14, "magnetic_order": "none"}, "notes_on_the_results": {"notes": ["Within 1.5 eV of the Fermi level the density of states, per eV and atom and averaged over about 0.1 eV, is highest (1.45) at −1.05 eV. It stays above half of that from −1.43 to −0.63 eV. Within 1.5 eV of the Fermi level it is lowest (0.005) at +0.10 eV.", "The remaining notes are on the crystal's structure and ground state.", "The ground state's bands, in r²SCAN+rVV10, touch or overlap only slightly, and that functional can close a real gap."]}, "run_times": {"this_property": ["Our DFT code, r²SCAN+rVV10 single point with density of states, 2 runs (12 atoms, 128 k-points, 784-point k-mesh for the density of states): 52 to 76 s each on 16 vCPUs.", "Of these, the runs added for the analysis of the shells (methods run: r²SCAN+rVV10) used 20 vCPU-minutes.", "Of these, the runs added for the analysis of the Fermi level (methods run: r²SCAN+rVV10) used 14 vCPU-minutes.", "A calculation may also rest on runs that weren't added for it."]}}